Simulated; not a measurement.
{"molecule": "GaMe(OiPr)", "what": "The cross section and rate for the ionisation of isopropoxo(methyl)gallium by electrons, with its polarisability, in the gas", "formula": "C4H10GaO", "ligands": {"Me": "methyl", "OiPr": "isopropoxo"}, "about": "Each species is calculated as one molecule in vacuum, in its lowest form found. Molecules are chosen to fill series, and some have never been made.", "series": ["The ions of MMe(OiPr), in the gas", "The ions of Ga(OiPr)X, in the gas", "The ions of GaMeX, in the gas", "The ions of GaMeₙ(OiPr), in the gas", "The ions of GaMe₂₋ₙ(OiPr)ₙ, in the gas"], "method": {"structure": "The lowest form found of the neutral, a doublet, from starts that the learned potential OrbMol-v2 proposed. It was relaxed in ωB97X-D3(BJ), in PySCF.", "cross_section": "The binary-encounter-Bethe (BEB) model of Kim and Rudd (Phys. Rev. A 50, 3954), a formula with no fitted constant, on the binding and kinetic energies of Hartree–Fock orbitals from PySCF 2.15.1. Those are in def2-TZVP. The level with the largest share (99%) of the orbital that ωB97X-D3(BJ)'s ion lacks is moved to ωB97M-V's vertical ionisation energy, as is any that lies above that, and the others keep Hartree–Fock's energies, which are often too deep. The rates depend strongly on those levels, so they're rougher than the peak. It's the total over all the ions that a collision gives, but leaves out excitation followed by autoionisation. Orbitals of like energies are listed together. Atoms beyond Ne have that basis uncontracted, and SBKJC core potentials, after Huo and Kim (Chem. Phys. Lett. 319, 576). Ionisation from those cores is left out.", "on_G₀W₀'s_levels": "The same sum, on ωB97X-D3(BJ)'s orbitals in that basis, with their binding energies from PySCF's G₀W₀ (density-fitted, by analytic continuation), and with no level moved. Each estimates a band of the photoelectron spectrum, without spin–orbit coupling, though beyond about 20 eV a real band often breaks up into satellites. Levels that DFT puts deeper than 40 eV only keep DFT's energies, and are marked so. A level's make-up is Löwdin's, in the free atoms' orbitals. Each spin has levels of its own, which only roughly stand for the ion's multiplets.", "dipole_and_polarisability": "ωB97M-V without its VV10 term, in PySCF, with all electrons in x2c-TZVPPall and diffuse functions. The polarisability is the electronic part alone, from the dipole in small static fields."}, "checks_against_measurements": ["On 13 measured peak cross sections of main-group molecules (etchants, CO2 and halides of Si, Ga, Ge and Sn), BEB on Hartree–Fock's levels is off by a mean of 1.54 Å² (20.6%), and it misses the limits that were set beforehand (20% in values, 50% in their differences, and 85% of those with the right sign). Its mean signed error is -9.8%, and its largest is 3.71 Å². Its differences between related molecules are 38% off, and 10 of the 11 that are clearly not zero have the right sign. On those 13, BEB on G₀W₀'s levels is off by 22.7%, and misses the limits too. On 7 more (alcohols, oxides of nitrogen and C2H2), which are too few to judge, the two are off by 12.5% and 20.6%, or 16.1% and 19.5% with a rough value for SiMe4.", "The rates, and the cross sections away from the peak, aren't checked.", "On 240 measured photoelectron bands up to 20 eV, of 50 small closed-shell molecules with no metal (matched in order), G₀W₀ is off by a mean of 0.24 eV (1.6%) and at most 1.0 eV, which passes the limit of 3% that was set beforehand. On 58 measured first bands of closed shells, many with heavy atoms, G₀W₀ is off by a mean of 0.15 eV (1.3%) and at most 0.5 eV, which passes the limit of 3% that was set beforehand. Radicals' aren't checked.", "On 16 measured polarisabilities (of hydrides, halides, three metallocenes and OsO4), ωB97M-V is off by a mean of 0.31 Å³ (3.6%), which passes the limit of 6% that was set beforehand, as do its trends. It had no case like this one, so this counts as unchecked."], "vertical_ionisation_energy_eV": {"ωB97M-V": 7.37, "PBE0-D3(BJ)": 7.32, "r²SCAN-D4": 7.33, "B2GP-PLYP-D3(BJ)": 7.28, "CCSD(T)": 7.32}, "Hartree–Fock_orbitals_[binding_eV,kinetic_eV,electrons]": [[8.1, 29.6, 1, "moved to the ionisation energy"], [10.8, 42.1, 1], [11.3, 54.0, 2], [11.7, 43.5, 1], [11.9, 40.2, 1], [12.9, 38.7, 1], [13.6, 34.8, 3], [13.8, 36.1, 1], [14.6, 26.5, 3], [14.7, 32.7, 1], [14.9, 26.9, 3], [15.1, 31.8, 1], [15.9, 34.4, 2], [16.7, 38.1, 2], [17.3, 31.5, 2], [21.3, 41.2, 2], [24.7, 35.9, 1], [25.3, 36.2, 3], [27.8, 47.1, 2], [31.6, 346.0, 10], [35.6, 82.4, 2], [122.8, 166.7, 6], [178.8, 88.6, 2], [305.5, 436.0, 8], [558.2, 794.4, 2]], "BEB_cross_section_Å²": {"8 eV": 0.0891, "10 eV": 0.381, "12 eV": 0.749, "15 eV": 1.9, "20 eV": 5.2, "30 eV": 10.1, "50 eV": 14.3, "70 eV": 15.3, "100 eV": 15.1, "200 eV": 12.3, "500 eV": 7.45, "1000 eV": 4.61}, "its_peak": {"eV": 78, "Å²": 15.4}, "BEB_rate_coefficient_for_Maxwellian_electrons_m³_per_s": {"kT = 2 eV": {"value": 5.1e-16, "with_the_methods'_highest_and_lowest_ionisation_energies": [5.1e-16, 5.4e-16]}, "kT = 3 eV": {"value": 3.3e-15, "with_the_methods'_highest_and_lowest_ionisation_energies": [3.3e-15, 3.4e-15]}, "kT = 5 eV": {"value": 2e-14, "with_the_methods'_highest_and_lowest_ionisation_energies": [2e-14, 2e-14]}, "kT = 10 eV": {"value": 1e-13, "with_the_methods'_highest_and_lowest_ionisation_energies": [1e-13, 1e-13]}}, "on_G₀W₀'s_levels": {"G₀W₀_levels_[binding_eV,kinetic_eV,electrons,make-up]": [[7.5, 34.5, 1, "32% Ga 4p, 28% Ga 4s"], [10.0, 49.9, 1, "47% O 2p, 28% C 2p"], [10.0, 57.5, 2, "66% O 2p, 21% C 2p"], [10.6, 47.7, 1, "39% O 2p, 33% C 2p"], [11.3, 42.2, 1, "45% C 2p"], [12.0, 44.3, 1, "44% C 2p, 22% O 2p"], [12.7, 34.5, 4, "52% C 2p, 33% H 1s"], [13.9, 27.3, 3, "59% C 2p, 38% H 1s"], [14.0, 30.3, 2, "52% C 2p, 31% H 1s"], [14.1, 27.0, 2, "58% C 2p, 36% H 1s"], [14.1, 30.9, 1, "48% C 2p, 25% H 1s"], [14.7, 33.4, 2, "62% C 2p"], [15.5, 38.6, 2, "48% C 2p, 23% O 2p"], [15.9, 32.4, 2, "56% C 2p, 20% H 1s"], [19.1, 45.1, 2, "25% H 1s, 25% C 2s"], [22.0, 48.8, 2, "48% C 2s, 36% H 1s"], [22.4, 36.2, 2, "48% C 2s, 33% H 1s"], [24.2, 114.2, 2, "38% C 2s, 22% Ga 3d"], [25.8, 282.4, 2, "78% Ga 3d"], [25.8, 345.6, 8, "97% Ga 3d"], [29.9, 73.2, 2, "60% O 2s"], [104.8, 165.6, 6, "100% Ga 3p", "DFT's"], [155.7, 87.9, 2, "99% Ga 3s", "DFT's"], [279.6, 435.5, 8, "99% C 1s", "DFT's"], [522.1, 793.8, 2, "100% O 1s", "DFT's"]], "BEB_cross_section_Å²": {"8 eV": 0.0615, "10 eV": 0.321, "12 eV": 0.924, "15 eV": 2.56, "20 eV": 6.38, "30 eV": 11.8, "50 eV": 16.2, "70 eV": 17.2, "100 eV": 16.9, "200 eV": 13.7, "500 eV": 8.29, "1000 eV": 5.14}, "its_peak": {"eV": 76, "Å²": 17.3}, "BEB_rate_coefficient_for_Maxwellian_electrons_m³_per_s": {"kT = 2 eV": 5.8e-16, "kT = 3 eV": 3.9e-15, "kT = 5 eV": 2.4e-14, "kT = 10 eV": 1.2e-13}, "agreement": "Its first level, at 7.50 eV, is 2% above ωB97M-V's vertical ionisation energy. Its peak is 12% above that on Hartree–Fock's levels, and its rate at kT = 3 eV is 20% above theirs."}, "in_ωB97M-V": {"dipole_moment_D": 0.82, "mean_polarisability_Å³": 13.8}, "atoms_in_ωB97X-D3(BJ)_Å": "Ga 0.000 0.000 0.000; C -0.360 0.799 -1.791; H -0.063 1.858 -1.806; H 0.213 0.264 -2.563; H -1.438 0.709 -1.997; C -1.223 -0.386 3.147; C -1.617 -1.314 2.000; C -0.814 -2.613 2.015; O -1.503 -0.662 0.748; H -1.804 0.548 3.099; H -0.150 -0.132 3.082; H -1.403 -0.859 4.126; H -2.688 -1.568 2.114; H -1.106 -3.252 1.168; H -0.979 -3.176 2.949; H 0.265 -2.397 1.932", "run_times": ["ωB97X-D3(BJ) relaxations of a neutral species, with its vibrations, and its single points in four functionals and with spin–orbit coupling, and its ions at that structure, its Hartree–Fock orbitals and its dipole in small fields, in PySCF (16 atoms): 711 s on 8 vCPUs (AMD EPYC).", "ωB97X-D3(BJ) single points of a neutral and its cation, with the neutral's Hartree–Fock orbitals and G0W0 levels, in PySCF (16 atoms): 244 s on 4 vCPUs (AMD EPYC)."]}